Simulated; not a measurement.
{"formula": "Sr6Ni5O15", "space_group": "R32", "property": "refractive index and optical absorption", "method": {"name": "r²SCAN+U by independent particles, moved to HSE06's gap, without excitons, local fields, phonons or spin–orbit coupling", "program": "dft", "known_error": "We have no test on magnets, and in our tests on 54 other crystals with direct gaps over 1.2 eV, it missed the refractive index measured below the gap by 3% on average."}, "notes": ["In a magnet one shift for all transitions is crude, and those within an ion's own shell, which colour many such crystals, are missing.", "The onsets share the error of HSE06's gap. In our tests on 44 magnetic insulators of 3d metals, HSE06 missed the measured gap, mostly an edge of absorption, by 0.7 eV on average, and was usually too wide.", "Coordinates of k are in the reciprocal axes of the conventional cell.", "The remaining notes are on the crystal's structure and ground state.", "In our tests on oxides of divalent Mn or Ni, the gap in r²SCAN with a U was mostly too narrow, by up to 1.8 eV.", "r²SCAN+U can choose the wrong magnetic order, or give one to a crystal that really has none."], "caution": "The crystal's structure or ground state is in some doubt; see the notes after the results.", "structure": {"cell": {"a": 9.436, "c": 12.535}, "sites": [["Sr", "9d", 0.3533, 0, 0], ["Sr", "9e", 0.6648, 0, 0.5], ["Ni", "3a", 0, 0, 0], ["Ni", "6c", 0, 0, 0.2091], ["Ni", "6c", 0, 0, 0.4046], ["O", "9e", 0.1507, 0, 0.5], ["O", "18f", 0.01, 0.8507, 0.6872], ["O", "18f", 0.0192, 0.1642, 0.1232]], "relaxed_in": "r²SCAN+U (U = 2.4 eV on Ni)", "starting_structure": "a guess, made by putting other elements into another crystal's structure, and relaxing or resizing it with learned potentials"}, "values": {"refractive_index_at_long_wavelengths": 2.3, "electronic_permittivity": 5.27, "refractive_index_at_589_nm": 2.5, "refractive_index_at_589_nm_by_polarisation": {"across c": 2.41, "along c": 2.67}, "birefringence_at_long_wavelengths": 0.191, "birefringence_at_589_nm": 0.258, "abbe_number": null, "onset_of_direct_absorption_at_1_per_μm_eV": 2.42, "onset_above_band_gap_eV": 0.09, "onset_of_direct_absorption_at_10_per_μm_eV": 2.77, "direct_absorption_at_589_nm_per_μm": 0, "efficiency_of_an_ideal_solar_cell_0.5_μm_thick_by_direct_absorption_percent": 13.5}, "ground_state": {"method": "r²SCAN+U", "program": "dft", "energy_above_hull_meV_per_atom": 9, "magnetic_order": "ferromagnetic", "kind_of_order_is_decided_in_this_method": false}, "notes_on_the_results": {"notes": ["Every transition is moved up by 1.15 eV, which makes the least direct gap 2.39 eV, as in HSE06. The band gap in HSE06 is 2.32 eV, and without a phonon or the flip of a spin nothing is absorbed between the two.", "The transition across r²SCAN+U's least direct gap, at a point near k = (0.04, 0.01, 0.36), is forbidden or nearly so: its Kane energy 2|p|²/m is under 0.01 eV. The first transition at that point whose mean Kane energy is 1 eV or more lies 1.71 eV higher.", "Some polarisation reaches 1 per μm at 2.40 eV, and at 2.54 eV all of them do, a spread of 0.14 eV. By axis, it is first reached at 2.54 eV across c and 2.40 eV along c.", "Up to 9 eV, the mean ε₂, smoothed, has peaks of 1.5 at 2.8 eV, 9.5 at 4.2 eV and 5.6 at 5.5 eV.", "The mean index rises by 0.2380 from 656 to 486 nm, for an Abbe number of 6.3, which doesn't count, since the crystal absorbs at or near those wavelengths.", "Sunlight (AM1.5G) offers 8.6 mA/cm² above the band gap of 2.32 eV, of which a film 500 nm thick on a mirror, with no reflection at its front, absorbs 7.2. With only the radiative loss of a perfect absorber with that gap, a film's efficiency would be 13.5%.", "The remaining notes are on the crystal's structure and ground state.", "The magnetic order is undecided, since the lowest states are too close to rank with confidence.", "The gap depends on the order: in r²SCAN+U and on the same k-points, another state, with opposed spins and no net moment, has a gap that is 0.07 eV wider."]}, "run_times": {"this_property": ["HSE06 single point with band energies (26 atoms, 3×3×3 k-mesh, bands at 4 k-points, spin-polarised): 5.6 min on 16 vCPUs (Intel Xeon).", "r²SCAN+U single point with independent-particle optics, 2 runs (26 atoms, 128 k-points, spin-polarised): 1.9 min (1 k-point for the optics, 88 empty bands) and 36 min (127 empty bands) on 16 vCPUs.", "Together these used 12 vCPU-hours."]}}